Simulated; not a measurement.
{"formula": "GdLu7O12", "space_group": "I2_12_12_1", "property": "electric field gradients and quadrupole couplings", "method": {"name": "r²SCAN", "program": "dft", "known_error": "In our tests on 74 crystals, none a known magnet or with a U, 83 quadrupole couplings lay typically 10% from the measured ones, but small ones can be far off, and in four salts with nearly degenerate d orbitals Fe's Mössbauer splittings were mostly 1.6 to 3 times too large."}, "notes": ["The gradients are for atoms at rest. Vzz is the tensor's principal value of largest size. A coupling is the size of eQVzz/h, for the isotope's tabulated quadrupole moment Q (Stone, IAEA, INDC(NDS)-0833, 2021). A site's number counts its element's sites in the structure's order.", "Spin–orbit coupling is left out, which can move the gradients at and beside Gd and Lu. In our tests it moved some heavy elements' by next to nothing, and Bi's in Bi₂Se₃ by over half.", "The gradient at Gd is less sure than the known error says: in our tests on three metals, Gd's was 0.4 to 1.6 times the measured one.", "The gradients are those of the magnetic state, whose order, uneven filling of the orbitals or slight distortion can give a site a gradient or an asymmetry that the structure's symmetry forbids. Where it makes a site's atoms differ, the largest is given. An NQR line leaves out the hyperfine field of that order, which would split it.", "The remaining notes are on the crystal's structure and ground state.", "The gap in r²SCAN is typically 20 to 30% too narrow, by our tests.", "r²SCAN can choose the wrong magnetic order, or give one to a crystal that really has none."], "caution": "Some of these results are doubtful; see the notes after them.", "values": {"sites": {"Gd": {"Vzz_1e21_V_per_m2": -16.5, "asymmetry": 0.65, "isotope": "155Gd", "quadrupole_coupling_size_MHz": 506, "highest_NQR_line_MHz": 270}, "Lu1": {"Vzz_1e21_V_per_m2": -15.4, "asymmetry": 0.42, "isotope": "175Lu", "quadrupole_coupling_size_MHz": 1299, "highest_NQR_line_MHz": 273}, "Lu2": {"Vzz_1e21_V_per_m2": -15.6, "asymmetry": 0.48, "isotope": "175Lu", "quadrupole_coupling_size_MHz": 1315, "highest_NQR_line_MHz": 275}, "Lu3": {"Vzz_1e21_V_per_m2": -11.8, "asymmetry": 0.86, "isotope": "175Lu", "quadrupole_coupling_size_MHz": 994, "highest_NQR_line_MHz": 196}, "Lu4": {"Vzz_1e21_V_per_m2": -12.3, "asymmetry": 0.39, "isotope": "175Lu", "quadrupole_coupling_size_MHz": 1038, "highest_NQR_line_MHz": 219}, "Lu5": {"Vzz_1e21_V_per_m2": -13.5, "asymmetry": 0.35, "isotope": "175Lu", "quadrupole_coupling_size_MHz": 1139, "highest_NQR_line_MHz": 241}, "Lu6": {"Vzz_1e21_V_per_m2": 26.1, "asymmetry": 0.18, "isotope": "175Lu", "quadrupole_coupling_size_MHz": 2204, "highest_NQR_line_MHz": 471}, "O1": {"Vzz_1e21_V_per_m2": 1.54, "asymmetry": 0.26, "Vzz_axis": "at 79° to its shortest bond (to Lu)", "isotope": "17O", "quadrupole_coupling_size_MHz": 0.956, "highest_NQR_line_MHz": 0.283}, "O2": {"Vzz_1e21_V_per_m2": 1.61, "asymmetry": 0.54, "Vzz_axis": "at 30° to its shortest bond (to Lu)", "isotope": "17O", "quadrupole_coupling_size_MHz": 0.995, "highest_NQR_line_MHz": 0.284}, "O3": {"Vzz_1e21_V_per_m2": 1.36, "asymmetry": 0.48, "Vzz_axis": "at 79° to its shortest bond (to Lu)", "isotope": "17O", "quadrupole_coupling_size_MHz": 0.843, "highest_NQR_line_MHz": 0.243}, "O4": {"Vzz_1e21_V_per_m2": 1.2, "asymmetry": 0.53, "Vzz_axis": "at 80° to its shortest bond (to Lu)", "isotope": "17O", "quadrupole_coupling_size_MHz": 0.744, "highest_NQR_line_MHz": 0.212}, "O5": {"Vzz_1e21_V_per_m2": 1.62, "asymmetry": 0.57, "Vzz_axis": "at 80° to its shortest bond (to Lu)", "isotope": "17O", "quadrupole_coupling_size_MHz": 1.01, "highest_NQR_line_MHz": 0.286}, "O6": {"Vzz_1e21_V_per_m2": 1.9, "asymmetry": 0.74, "Vzz_axis": "at 81° to its shortest bond (to Lu)", "isotope": "17O", "quadrupole_coupling_size_MHz": 1.18, "highest_NQR_line_MHz": 0.325}}}, "structure": {"cell": {"a": 10.407, "b": 10.414, "c": 10.423}, "sites": [["Gd", "4c", 0, 0.25, 0.2182], ["Lu", "4a", 0.2847, 0, 0.25], ["Lu", "4a", 0.7811, 0, 0.25], ["Lu", "4b", 0.25, 0.2149, 0], ["Lu", "4b", 0.25, 0.7172, 0], ["Lu", "4c", 0, 0.25, 0.7169], ["Lu", "8d", 0.0015, 0.4995, 0.9973], ["O", "8d", 0.0971, 0.1419, 0.8695], ["O", "8d", 0.1006, 0.362, 0.3739], ["O", "8d", 0.1294, 0.4015, 0.6432], ["O", "8d", 0.1321, 0.0923, 0.1375], ["O", "8d", 0.1409, 0.1303, 0.5978], ["O", "8d", 0.1447, 0.3709, 0.0966]], "relaxed_in": "r²SCAN", "starting_structure": "a guess, made by putting other elements into another crystal's structure, and relaxing or resizing it with learned potentials"}, "ground_state": {"method": "r²SCAN", "program": "dft", "energy_above_hull_meV_per_atom": 5, "magnetic_order": "ferromagnetic", "kind_of_order_is_decided_in_this_method": false}, "notes_on_the_results": {"notes": ["By Löwdin's projections, O2's p orbital along the axis of Vzz holds 1.66 electrons, and the two across it 1.67 each on average; O5's p orbital along the axis of Vzz holds 1.66 electrons, and the two across it 1.68 each on average; O6's p orbital along the axis of Vzz holds 1.65 electrons, and the two across it 1.68 each on average. These counts move charge from anions to cations, so they compare only between sites with like neighbours, and to about 0.03 electron. In our tests an imbalance of under 0.2 electron followed the gradient poorly.", "Where the asymmetry is near 1, Vzz's sign and axis say little.", "The remaining notes are on the crystal's structure and ground state.", "The magnetic order is undecided, since the lowest states are too close to rank with confidence."]}, "run_times": {"this_property": ["r²SCAN single point with electric field gradients (40 atoms, 72 k-points, spin-polarised): 3.2 min on 16 vCPUs (AMD EPYC).", "r²SCAN single point (40 atoms, 72 k-points, spin-polarised): 3.3 min on 16 vCPUs (AMD EPYC).", "Together these used 1.7 vCPU-hours."]}}